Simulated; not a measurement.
{"formula": "S2O6I2F2", "space_group": "P2_12_12_1", "property": "effective masses", "method": {"name": "r²SCAN+rVV10 without spin–orbit coupling or phonons, as the bare bands' conductivity masses, averaged over each edge's carriers at 300 K", "program": "The DFT code and BoltzTraP2 26.3.1"}, "notes": ["A carrier's mass is the harmonic mean over directions.", "The distance to the next band is the least at one k-point, among the states within 0.1 eV of the edge.", "Spin–orbit coupling on its heavy atoms can change the masses markedly.", "Values are capped at 50 mₑ. A heavier mass is only rough, and the interpolation's noise can make it far too light.", "Coordinates of k are in the reciprocal axes of the conventional cell.", "The remaining notes are on the crystal's structure and ground state.", "The gap in r²SCAN+rVV10 is typically 20 to 30% too narrow, by our tests.", "With spin–orbit coupling a gap in r²SCAN+rVV10 is usually too narrow, so it needn't be nearer the real one than the gap without."], "caution": "Some of these results are doubtful; see the notes after them.", "structure": {"cell": {"a": 5.308, "b": 11.76, "c": 13.518}, "sites": [["S", "4a", 0.0588, 0.1752, 0.1587], ["S", "4a", 0.1719, 0.6014, 0.9922], ["I", "4a", 0.0646, 0.0413, 0.8375], ["I", "4a", 0.2101, 0.1826, 0.6923], ["O", "4a", 0.0422, 0.2766, 0.2309], ["O", "4a", 0.0077, 0.6635, 0.0565], ["O", "4a", 0.0918, 0.5814, 0.3114], ["O", "4a", 0.0658, 0.408, 0.5205], ["O", "4a", 0.1547, 0.6332, 0.8863], ["O", "4a", 0.1837, 0.8378, 0.6328], ["F", "4a", 0.071, 0.4768, 0.9938], ["F", "4a", 0.0759, 0.7272, 0.434]], "relaxed_in": "r²SCAN+rVV10", "starting_structure": "a calculated one from the Materials Project"}, "values": {"electron_mass_mₑ": 6.7, "electron_masses_by_direction_mₑ": {"along c": 5.3, "along b": 5.5, "along a": 12}, "electron_density_of_states_mass_mₑ": 7.5, "effective_density_of_conduction_states_at_300_K_per_cm3": 5.1e+20, "conduction_bottom_at": "near k = (0.29, 0, 0)", "distance_to_the_next_conduction_band_eV": 0.0, "hole_mass_mₑ": 12, "hole_masses_by_direction_mₑ": {"along b": 4.8, "along a": 23, "along c": "over 50"}, "hole_density_of_states_mass_mₑ": 12, "effective_density_of_valence_states_at_300_K_per_cm3": 1.1e+21, "valence_top_at": "Γ", "distance_to_the_next_valence_band_eV": 0.0}, "ground_state": {"method": "r²SCAN+rVV10", "program": "dft", "energy_above_hull_meV_per_atom": 0, "magnetic_order": "none"}, "notes_on_the_results": {"notes": ["Holes, whose edge lies at Γ: 4.78 mₑ along b, 23.3 along a and 200 along c, with a harmonic mean of 11.7. Their density-of-states mass, with all bands and valleys, is 12.1 mₑ. At the edge's own wavevector, the next band lies 0.01 eV lower. Among the states within 0.1 eV of the edge, that vertical distance falls to zero.", "With spin–orbit coupling the valence top is at a point near k = (0, 0, 0.33), so the holes' masses may differ from these.", "The remaining notes are on the crystal's structure and ground state.", "The ground state's band edges weren't searched for again with spin–orbit coupling, so its gap with that may be too wide."], "on_the_method": {"known_error": "We have no test on bands as narrow as its electrons' and holes', whose masses depend strongly on the functional, and whose real carriers often hop as small polarons."}}, "run_times": {"this_property": ["r²SCAN+rVV10 single point with band energies, 6 runs (48 atoms, 12 k-points): from 11 s (bands at 2 k-points) to 5.2 min (bands at 320 k-points) on 16 vCPUs (AMD EPYC), summing to 14 min.", "BoltzTraP2, band interpolation and Boltzmann transport (48 atoms, 12 bands, 245 irreducible k-points): 3 s on 4 vCPUs (Intel Xeon).", "Together these used 3.6 vCPU-hours."]}}